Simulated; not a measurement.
{"formula": "V3Ru3Rh2", "space_group": "Pmmm", "property": "magnetic ground state among collinear orders", "method": {"name": "r²SCAN", "program": "dft", "known_error": "On metals of V to Ni other than oxides and halides in our tests, it told rightly whether a magnet has a net moment or is an antiferromagnet in 82 of 96, made strong magnets' net moments 14% too large on average, and gave moments to 13 of 22 that have no magnetic order. Its competing phases and elements may have used any of our builds. Put on one zero, their energies agreed within 0.13 meV per atom in nine of ten, but about one magnetic run in fifty ended in another state."}, "notes": ["The moments are spins alone, and a site's is that within a sphere whose radius is about 0.4 of its atom's shortest bond.", "A label such as V1 counts that element's sites, in the structure's order.", "The polarisation is averaged over about 0.1 eV.", "Moments that are too large can reverse the polarisation's sign, as they do in iron.", "In our tests r²SCAN made most magnetic metals' net moments too large, a few by over half. A weak moment can be several times too large, and even a large one may not be real."], "caution": "Some of these results are doubtful; see the notes after them.", "values": {"magnetic_order": "ferromagnetic", "kind_of_order_is_decided_in_this_method": false, "net_moment_μB_per_formula_unit": 0.75, "magnetisation_T": 0.081, "site_moments_μB": {"V1": 0.66, "V2": 0.34, "Ru1": -0.25, "Ru2": -0.22, "Ru3": -0.21, "Rh": -0.03}, "spin_polarisation_at_fermi_level_percent": 22, "list_of_orders": [{"order": "parallel spins", "energy_meV_per_magnetic_atom": 0}, {"order": "spins opposed in all of the V1–V1 pairs at 3.63 Å and all at 3.81 Å (0.7 μB on only 1/3 of the V and no moment on Ru)", "energy_meV_per_magnetic_atom": 0.5}, {"order": "spins opposed in all of the Ru1–V2 pairs at 2.64 Å, all of the V1–V1 pairs at 3.63 Å and none at 3.81 Å (0.2 to 0.5 μB on V)", "energy_meV_per_magnetic_atom": 0.6}]}, "structure": {"cell": {"a": 3.628, "b": 3.813, "c": 7.815}, "sites": [["V", "1a", 0, 0, 0], ["V", "2r", 0, 0.5, 0.2662], ["Ru", "1c", 0, 0, 0.5], ["Ru", "1f", 0.5, 0.5, 0], ["Ru", "1h", 0.5, 0.5, 0.5], ["Rh", "2s", 0.5, 0, 0.2502]], "relaxed_in": "r²SCAN", "starting_structure": "a calculated one from the Alexandria database"}, "ground_state": {"method": "r²SCAN", "program": "dft", "energy_above_hull_meV_per_atom": 95}, "notes_on_the_results": {"notes": ["By their coarse meshes of k-points, the list's energies can be several meV off.", "The magnetic order is undecided, since the lowest states are too close to rank with confidence. One of them has opposed spins and no net moment, and the values are for another. DFT often gives a metal weak moments that the real one lacks, so this one's may not be real.", "This is the lowest state found from 23 collinear starts. The list's distances and energies, per V, are from rougher runs with fewer k-points, on the structure relaxed from parallel spins. With the two compared states relaxed and with the full k-points, the best other state lies 0.5 meV per V higher. The list leaves out further states, from +4.1 up."]}}